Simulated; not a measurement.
{"formula": "SrTi2Sb2O", "space_group": "P4/mmm", "property": "Mössbauer parameters", "of": {"nucleus": "121Sb"}, "method": {"name": "r²SCAN", "program": "dft", "known_error": "In our tests its isomer shifts missed 16 measured ones by 0.5 mm/s on average, and its quadrupole couplings missed 83 measured ones of various elements, three of them Sb's, by 10% in the median."}, "notes": ["The parameters are for atoms at rest. Velocities are for the γ ray of 37.13 keV. The coupling is eQVzz, for the ground level's tabulated quadrupole moment Q of −543 mb (Stone, IAEA, INDC(NDS)-0833, 2021).", "The hyperfine field rests on the calculated magnetic order, leaves out its orbital and dipolar parts, and isn't given as a value. At Sb in Pd₂MnSb it was 15% too large (Phys. Rev. C 13, OSTI 7362589).", "The isomer shift is against InSb, from the density at the nucleus by a straight line that is fitted to the measured shifts of 16 sites. In our tests that line put InSb itself at +0.47 mm/s, and not at zero. How well it ranks similar crystals hasn't been tested.", "Spin–orbit coupling is left out, which can move the gradients at and beside Sb. In our tests it moved some heavy elements' by next to nothing, and Bi's in Bi₂Se₃ by over half.", "The gradients are those of the magnetic state, whose order, uneven filling of the orbitals or slight distortion can give a site a gradient or an asymmetry that the structure's symmetry forbids.", "A range runs over a site's atoms, which the magnetic state makes differ.", "The remaining notes are on the crystal's structure and ground state.", "r²SCAN can give a metal moments that are too large, or that the real one lacks, and can choose the wrong order."], "caution": "The crystal's structure or ground state is in some doubt; see the notes after the results.", "values": {"sites": {"Sb": {"isomer_shift_mm_per_s": {"from": 0.88, "to": 0.9}, "quadrupole_coupling_mm_per_s": {"from": 1.03, "to": 1.58}, "Vzz_1e21_V_per_m2": {"from": -3.6, "to": -2.36}, "asymmetry": 0, "Vzz_axis": "along c", "contact_hyperfine_field_T": null}}}, "structure": {"cell": {"a": 4.089, "c": 7.959}, "sites": [["Sr", "1a", 0, 0, 0], ["Ti", "2e", 0, 0.5, 0.5], ["Sb", "2h", 0.5, 0.5, 0.2455], ["O", "1b", 0, 0, 0.5]], "relaxed_in": "r²SCAN", "starting_structure": "a calculated one, made by putting other elements into a structure from the Materials Project or the Crystallography Open Database and relaxing it with the learned potential PET-OMat"}, "ground_state": {"method": "r²SCAN", "program": "dft", "energy_above_hull_meV_per_atom": 0, "magnetic_order": "antiferromagnetic"}, "notes_on_the_results": {"notes": ["At Sb the calculation gives a contact hyperfine field of size 0.0 to 8.8 T.", "By Löwdin's projections, Sb's valence shell holds 1.57 s and 3.91 p electrons, of which the p orbital along the axis of Vzz holds 1.30 electrons, and the two across it 1.30 each on average. These counts move charge from anions to cations, so they compare only between sites with like neighbours, and to about 0.03 electron. In our tests an imbalance of under 0.2 electron followed the gradient poorly. In a few test crystals an s electron was worth about −19 mm/s of shift, and a p electron +1.", "The remaining notes are on the crystal's structure and ground state.", "In its magnetic order, a distortion shifts atoms by up to 0.03 Å, which is averaged out in the structure that is given.", "The ground state's bands, in r²SCAN, touch or overlap only slightly, and that functional can close a real gap.", "Spin–orbit coupling takes the ground state's density of states at the Fermi level from 0.10 to 0.14 per eV per atom."]}, "run_times": {"this_property": ["r²SCAN single point with electric field gradients, 2 runs (24 atoms, spin-polarised): 34 s (200 k-points) and 38 s (392 k-points) on 16 vCPUs (AMD EPYC).", "r²SCAN single point (24 atoms, 200 k-points, spin-polarised): 42 s on 16 vCPUs (AMD EPYC).", "Together these used 30 vCPU-minutes."]}}